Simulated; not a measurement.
{"step": "Al(CH3)2ClI* → Al(CH3)ClI* + CH3*", "face": "θ-CuAl₂(001)", "about": "Part of a network of reactions for the thermal atomic layer deposition of CuAl2 on itself. The slab was cut from the crystal at rev-vdW-DF2's lattice (a = 6.044, c = 4.870 Å), and is 7.1 Å thick, with its lowest 55% of atoms held and Al outermost. In rev-vdW-DF2 it had the lowest surface energy of 29 endings of 9 low-index faces that aren't polar, each in its smallest cell, at chemical potentials midway between those of the film's equilibria with its two neighbouring solids. In rev-vdW-DF2's tests of this slab with Cl, CO and an adatom, a finer k-mesh than the energies' moved an energy of adsorption by up to 0.07 eV (5.8%), a wider cell (where the site was the same) by 0.02 eV (1.8%), and more held layers by 0.10 eV (8.0%), where the percentages are of those energies' mean size. The film is taken to be this form of the crystal, though it may grow in another, or be amorphous.", "method": "Plane-wave PAW DFT in our DFT code. rev-vdW-DF2 made the structures and vibrations, from starts that learned potentials proposed, and r²SCAN+rVV10, optB88-vdW and RPBE are single points on those structures. optB88-vdW is close kin to rev-vdW-DF2, so their agreement shows little, and RPBE has no dispersion, so it binds large fragments too weakly. A star marks what is adsorbed. Each fragment is alone in its cell on a clean face, where a film that grows is crowded and rough. Energies are electronic, with no zero-point energy unless they say so. The slab is Al64Cu24, with its lowest 48 atoms held, in a cell of 1.46 nm² by 27.5 Å, with a dipole correction. Its k-mesh is 3×3 for structures and 3×3 for energies, which are extrapolated from a Gaussian smearing of 0.2 eV. Each energy had a search for lower electronic states. rev-vdW-DF2's also tested for a magnet, and the other methods have spin only where it found one. Wavenumbers are with the slab held still, so by the reduced mass the stretch of a bond to one of its atoms is too low, by up to about half where that atom is much the lighter. Reactants and products are each at their lowest found, and apart, from runs that aren't among those timed here. Atoms count as bonded within 1.22 times the sum of their covalent radii plus 0.1 Å, and hollows of different stacking aren't told apart.", "search": "The learned potential PET-MAD began 18 scans and 40 guesses with the bonds half made, and refined the lowest, which it also tried at 24 other places. Another learned potential climbed from 32 copies of the lowest tops. DFT tried 1 of the lowest paths, and a lower one may exist. Moves between sites and conformers are taken to be faster than the step. One calculator jumped between all these structures, which is the likely cause of any warning on its trajectory's energy.", "known_errors": ["Against 15 barriers of small molecules on Ru, Rh, Ir and NiAl, derived from measurements (three are those of functionals that match molecular beams, one of them RPBE), the mean absolute error was 0.41 eV (46% of the mean size) in rev-vdW-DF2, 0.50 (55%) in r²SCAN+rVV10, 0.35 (39%) in optB88-vdW and 0.16 (18%) in RPBE. On average rev-vdW-DF2 put the 7 from the gas 0.56 eV (77%) too low, the 5 splittings on the surface 0.29 eV (31%) too low and the 3 recombinations 0.28 eV (22%) too high. In rev-vdW-DF2, 29 differences between them of over 0.2 eV (0.87 on average) were 58% off, and 86% had the right sign. So rev-vdW-DF2 missed our pass mark (0.2 eV and 25%, with differences under 50% off and 85% right in sign). RPBE met it. Trends between faces are barely tested. No measured case had a halogen, a precursor or a large ligand, or was on Mo or a silicide.", "In all 26 whole reactions that were checked against tabulated enthalpies (of metal halides, carbonyls and RuO₄), all four methods put the way from the gaseous precursor to the film too far uphill, by a mean 1.6 to 1.9 eV a molecule (47% to 57% of the mean size). Their spread doesn't show this error, and how it's shared among the steps is unknown.", "A random 162 steps were searched again on PET-MAD alone, about three times as hard and from another seed. In rev-vdW-DF2 its top was over 0.1 eV lower (about 14% of a typical barrier) in 24, and that much higher in 11. Only 10 of the lower ones were converged saddles that lead to the products, and those were at most 0.5 eV lower.", "As a test of the program alone, VASP made r²SCAN+rVV10 single points on the same structures for 1099 steps of smaller fragments without spin. Its barriers differed from our DFT code's by a mean 0.004 eV (0.6% of their mean size), and by at most 0.03."], "outcome": "The top is a saddle that was converged on DFT's forces, with a negative curvature along its mode. DFT relaxations from its two sides gave the structures before and after it. Those could stop at 0.05 eV/Å, so either may be a shelf and no true minimum.", "top_above_the_reactants_eV": {"rev-vdW-DF2": 0.19, "r²SCAN+rVV10": 0.18, "optB88-vdW": 0.22, "RPBE": 0.39, "range": "0.21 eV, 86% of their mean size (0.04 eV without RPBE)"}, "reaction_energy_eV": {"rev-vdW-DF2": -0.27, "r²SCAN+rVV10": -0.17, "optB88-vdW": -0.27, "RPBE": -0.3, "range": "0.13 eV, 51% of their mean size (0.10 eV without RPBE)", "signs": "agree"}, "rates": {"about": "By transition-state theory, at kT/h over the highest in free energy of the top and the two sides, with no tunnelling, diffusion or count of equivalent paths. Where two fragments meet, a constant is per site, and is to be multiplied by both coverages. The adsorbate's atoms vibrate harmonically on a rigid slab, with imaginary modes and those under 50 cm⁻¹ raised to that, which understates the entropy of what is loosely bound.", "°C": [200, 300, 400], "forward": {"rev-vdW-DF2_zero_point_change_to_the_top_eV": -0.01, "rev-vdW-DF2_prefactor_over_the_top_at_300_°C_per_s": "3.7e+11", "log10_rate_constant_per_s": {"rev-vdW-DF2": [9.7, 10.0, 10.3], "r²SCAN+rVV10": [9.8, 10.1, 10.3], "optB88-vdW": [9.3, 9.7, 10.0], "RPBE": [7.5, 8.2, 8.7], "range": [2.3, 1.9, 1.6], "range_without_RPBE": [0.5, 0.4, 0.3]}}, "backward": {"rev-vdW-DF2_zero_point_change_to_the_top_eV": 0.0, "rev-vdW-DF2_prefactor_over_the_top_at_300_°C_per_s": "2.7e+11", "log10_rate_constant_per_s": {"rev-vdW-DF2": [6.6, 7.4, 8.0], "r²SCAN+rVV10": [7.8, 8.4, 8.8], "optB88-vdW": [6.2, 7.1, 7.7], "RPBE": [4.1, 5.3, 6.2], "range": [3.7, 3.1, 2.6], "range_without_RPBE": [1.6, 1.3, 1.1]}}}, "in_rev-vdW-DF2": {"apart": {"Al(CH3)2ClI*": "Cl to 1 Al; I to 1 Al", "Al(CH3)ClI*": "Al to 1 Al; Cl to 1 Al; I to 1 Al", "CH3*": "C to 1 Al"}, "along_the_path": {"before": {"eV_against_the_top_on_the_structures_mesh": -0.13, "parting_Al1–C2_Å": 2.15, "bonded": "Al to 2 Al; C to 1 Al; Cl to 1 Al; I to 1 Al"}, "top": {"eV_against_the_top_on_the_structures_mesh": 0.0, "parting_Al1–C2_Å": 2.89, "bonded": "Al to 1 Al; C to 1 Al; Cl to 1 Al; I to 1 Al"}, "after": {"eV_against_the_top_on_the_structures_mesh": -0.1, "parting_Al1–C2_Å": 3.85, "bonded": "Al to 1 Al; C to 1 Al; Cl to 1 Al; I to 1 Al"}}, "at_the_top": {"bonds_to_the_slab_Å": {"Al1–Al(s)": [2.58], "C2–Al(s)": [2.04], "Cl10–Al(s)": [2.33], "I11–Al(s)": [2.72]}, "own_bonds_Å": {"Al1–C6": 1.97, "Al1–Cl10": 2.42, "Al1–I11": 2.92}, "bader_charge_e": "not given, as its basins were doubtful", "work_function_eV": {"clean": 4.06, "with_it": 4.27}, "largest_move_of_a_slab_atom_Å": 0.58, "wavenumbers_cm-1": "66i 29 49 68 79 89 113 122 149 162 182 209 216 252 279 428 588 615 626 629 688 1165 1200 1347 1380 1395 1397 2851 2929 2941 3006 3008 3026", "structure_Å": "Al1 0.00 0.00 2.47; C2 -2.14 1.95 2.44; H3 -1.57 1.41 3.23; H4 -1.92 3.01 2.62; H5 -3.19 1.75 2.68; C6 0.82 -0.62 4.15; H7 0.36 -0.13 5.02; H8 0.69 -1.71 4.26; H9 1.89 -0.38 4.15; Cl10 1.12 2.15 2.49; I11 -2.41 -1.59 2.87; Al(s) 0.16 -0.46 -0.06; Al(s) -1.92 1.64 0.43; Al(s) 1.32 2.51 0.19; Al(s) -2.78 -1.60 0.18"}}, "run_times": ["a search for a fragment's poses with the learned potential PET-MAD (99 atoms): 742 s on 16 vCPUs (AMD EPYC).", "a search for a step's saddles with the learned potential PET-MAD (99 atoms): 2,742 s on 16 vCPUs (AMD EPYC).", "rev-vdW-DF2 search for a saddle and its ends in our DFT code, with the learned potential PET-MAD choosing the steps (99 atoms): 667 s on 16 vCPUs (AMD EPYC).", "rev-vdW-DF2 relaxation of a slab in our DFT code (88 atoms): 45 s on 16 vCPUs (AMD EPYC).", "rev-vdW-DF2 single point on a slab in our DFT code, with a search for lower electronic states, 3 runs (88 to 99 atoms): 40 to 494 s each on 16 vCPUs (AMD EPYC).", "r²SCAN+rVV10 single point on a slab in our DFT code, with a search for lower electronic states, 2 runs (88 to 99 atoms): 124 to 269 s each on 16 vCPUs (AMD EPYC).", "optB88-vdW single point on a slab in our DFT code, with a search for lower electronic states, 2 runs (88 to 99 atoms): 56 to 89 s each on 16 vCPUs (AMD EPYC).", "RPBE single point on a slab in our DFT code, with a search for lower electronic states, 2 runs (88 to 99 atoms): 32 to 60 s each on 16 vCPUs (AMD EPYC).", "searches for saddles and their ends with a learned potential, and not DFT (99 atoms): 25 s on one shared H100.", "rev-vdW-DF2 force constants of an adsorbate by finite differences in our DFT code, 2 runs (99 atoms): 1,174 to 1,815 s each on 16 vCPUs (AMD EPYC)."]}